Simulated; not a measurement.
{"formula": "MnF2", "space_group": "P4_2/mnm", "property": "relaxed structure and ground state", "method": {"name": "r²SCANh", "program": "dft", "in_general": "The crystal is relaxed with density functional theory in a plane-wave PAW code, using r²SCANh, a hybrid of r²SCAN with a tenth of exact exchange, with spin. DFT starts from a learned potential's guess (PET-MAD or PET-OMat) where that lies near the starting structure, and from the starting structure too where the guess goes far. A few collinear magnetic orders are tried wherever a moment survives, and the relaxation keeps the starting symmetry unless such an order lowers it. All this is at 0 K, for perfectly ordered crystals, without zero-point energy, spin–orbit coupling, a Hubbard U or long-range dispersion forces. Here r²SCAN relaxes each crystal first and searches its magnetic orders. r²SCANh then relaxes it again on a coarser k-mesh, and its energy is corrected to the usual mesh by the change that r²SCAN shows between the two. That leaves an error of about 2 meV per atom in an insulator, and up to 20 in a metal. Where both functionals give a crystal no moments and a gap of over 0.15 eV, and r²SCAN shows that the coarser mesh displaces its structure, that is corrected in the same way."}, "structure": {"cell": {"a": 4.862, "c": 3.293}, "sites": [["Mn", "2a", 0, 0, 0], ["F", "4f", 0.3042, 0.3042, 0]], "relaxed_in": "r²SCANh", "starting_structure": "a measured one from the Crystallography Open Database", "before_relaxation": {"space_group": "P4_2/mnm", "cell": {"a": 4.874, "c": 3.311}, "sites": [["Mn", "2a", 0, 0, 0], ["F", "4f", 0.3053, 0.3053, 0]]}}, "values": {"volume_Å3_per_atom": 12.98, "density_g_per_cm3": 3.96, "formation_energy_eV_per_atom": -3.034, "band_gap_eV": 4.23, "least_direct_gap_eV": 4.27, "magnetic_order": "antiferromagnetic", "net_spin_moment_μB_per_formula_unit": 0.0, "largest_atomic_spin_moment_μB": 4.25}, "measured": ["Measured at an unlisted temperature: a = 4.874 Å and c = 3.311 Å (Baur and Khan, Acta Crystallographica B, 1971; COD 9007535). The relaxed volume is 1.0% smaller. In the measured cell, the relaxed fractional coordinates put every atom within 0.01 Å of its measured place."], "notes_on_the_results": {"notes": ["Relaxed MnF₂: space group P4_2/mnm, 6 atoms in the primitive cell, 12.98 Å³ per atom, 3.96 g/cm³", "Neighbours: Mn has 6 F (2 at 2.09 and 4 at 2.13 Å) [MnF₆ octahedron, angles 79 to 101°]. F has 3 Mn (1 at 2.09 and 2 at 2.13 Å). The shortest Mn–Mn distance is 3.29 Å.", "Formation energy: −3.034 eV per atom, from antiferromagnetic δ-Mn (space group Im-3m, not its usual form) and F₂ molecules.", "Magnetism: antiferromagnetic, with no net moment. Spins are parallel out to 3.29 Å, and opposed in all of the Mn–Mn pairs at 3.81 Å and in none at 4.86 Å. The spins form alternating (100) layers, 2.4 Å apart. The moments within atomic spheres, whose radii are about 0.4 of each atom's shortest bond and so grow with it, are Mn ±4.25 μB. r²SCAN searched the magnetic orders from nine collinear starts, and its best with opposed spins was then relaxed in r²SCANh, as were parallel spins. In r²SCANh it lies 24 meV per Mn below them. In r²SCAN itself, the best order with opposed spins lies 32 meV per Mn below parallel spins.", "r²SCAN had relaxed the crystal to 13.00 Å³ per atom.", "Band gap (r²SCANh): 4.23 eV, indirect, from X to Γ. The least direct gap is 4.27 eV, at Γ. On this structure r²SCAN's gap is 2.99 eV, and its least direct gap is 3.03 eV."]}, "run_times": {"this_calculation": ["r²SCAN single point, 17 runs (spin-polarised): from 3 s (6 atoms, 72 k-points, light settings) to 36 s (6 atoms, 448 k-points) on 4 vCPUs (Intel Xeon), summing to 3.5 min.", "r²SCAN relaxation (6 atoms, 175 k-points, spin-polarised, 5 steps): 17 s on 4 vCPUs (Intel Xeon).", "r²SCAN relaxation (6 atoms, 448 k-points, spin-polarised, 6 steps): 20 s on 16 vCPUs (Intel Xeon).", "r²SCANh single point, 4 runs (6 atoms, 64 k-points, spin-polarised): 12 to 19 s each on 16 vCPUs (Intel Xeon), summing to 64 s.", "PBEsol+U single point, 2 runs (6 atoms, 45 k-points, spin-polarised): 1 to 2 s each on 4 vCPUs (Intel Xeon).", "r²SCANh relaxation, 2 runs (6 atoms, 64 k-points, spin-polarised, 4 steps): 40 to 51 s each on 16 vCPUs (Intel Xeon).", "r²SCAN single point with band energies, 2 runs (6 atoms, 504 k-points, spin-polarised): 16 s (bands at 35 k-points) and 23 s (bands at 141 k-points) on 4 vCPUs (Intel Xeon).", "r²SCANh single point with band energies (6 atoms, 108 k-points, bands at 3 k-points, spin-polarised): 21 s on 16 vCPUs (Intel Xeon).", "Together these used 70 vCPU-minutes."]}}